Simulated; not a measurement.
{"formula": "Cu2SnTe3", "space_group": "Imm2", "property": "band gap", "method": {"name": "HSE06, without phonons or spin–orbit coupling, but for the values that name the coupling", "program": "dft", "known_error": "In our tests on 80 compounds of Cu or Ag, HSE06 missed the measured gap by 0.35 eV on average, and was usually too narrow."}, "notes": ["HSE06's band edges were sought on its k-mesh, at points where the ground state's bands lie at or near their edges, and where its own levels pointed to a narrower gap. So a place that symmetry doesn't fix is usually taken from those bands, and is only rough.", "The change that spin–orbit coupling makes to the gap is from HSE06 made self-consistent with it.", "Coordinates of k are in the reciprocal axes of the conventional cell.", "The remaining notes are on the crystal's structure and ground state.", "r²SCAN+rVV10 puts Cu's and Ag's filled d levels too high, so such a compound's gap is typically 0.6 to 1.1 eV too narrow, and can close."], "caution": "Some of these results are doubtful; see the notes after them.", "values": {"band_gap_eV": 0.1, "gap_type": "indirect", "valence_top_at": "Γ", "conduction_bottom_at": "near k = (0, 1, 0.33)", "least_direct_gap_eV": 0.29, "least_direct_gap_at": "Γ", "band_gap_with_spin_orbit_eV": 0.0}, "structure": {"cell": {"a": 4.337, "b": 12.916, "c": 6.045}, "sites": [["Cu", "4d", 0, 0.3297, 0], ["Sn", "2a", 0, 0, 0.0269], ["Te", "2b", 0, 0.5, 0.2202], ["Te", "4d", 0, 0.1801, 0.2776]], "relaxed_in": "r²SCAN+rVV10", "starting_structure": "a calculated one from the Materials Project"}, "ground_state": {"method": "r²SCAN+rVV10", "program": "dft", "energy_above_hull_meV_per_atom": 18, "band_gap_eV": 0.0, "band_gap_with_spin_orbit_eV": 0.0, "magnetic_order": "none"}, "notes_on_the_results": {"notes": ["With the coupling, any gap is under 0.05 eV."]}, "run_times": {"this_property": ["HSE06 single point with band energies, 7 runs (6 atoms): from 43 s (72 k-points, bands at 4 k-points) to 3.7 min (135 k-points, bands at 4 k-points) on 16 vCPUs, summing to 13 min.", "HSE06 single point, 2 runs (6 atoms): 24 s (72 k-points) and 58 s (135 k-points) on 16 vCPUs (AMD EPYC).", "HSE06+SOC single point with band energies (6 atoms, 72 k-points, bands at 1 k-point): 3.8 min on 16 vCPUs (AMD EPYC).", "Together these used 4.8 vCPU-hours."]}}